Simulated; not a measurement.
{"series": "Ga in the voids of amorphous Ti–Si–N with 43 to 50% N", "what_changes": "the share of Si", "about": "These values are gathered from the members' own records, and the series may have further members that aren't given here. A pair of members is compared in the methods that have both. The methods disagree on it if two put it in opposite orders, each by more than any stated margin, and it's otherwise too close to tell if one is within that margin. Signs are counted likewise. A percentage is null where the mean size is within the margin. Agreement between methods doesn't show that they're right.", "quantities": [{"quantity": "the mean solution energy of an extra atom that was put into a void, against its element, in eV", "methods_and_checks": ["Plane-wave PAW DFT, on paths that a learned potential proposed, in cells of 100 to 120 atoms that learned potentials quenched. The other methods are single points on them, and PBEsol's and RPBE's are scaled to their own volumes. This missed its check. It rests on three loose measurements of Cu's activation energy, with a mark of 25% on average. The last probably includes the energy of solution, and our mean top over the element is 58% under it. We found no value that we could use for amorphous Ta–N, Ta–Si–N, Ti–Si–N, W–N or a carbide. In 32 scored cases in metallic glasses the same barrier was on average 53% off, and too low in all. So these single hops' barriers and rates shouldn't be taken for those of long-range diffusion. No solution energy was checked. Sites differ, so in nitrides and carbides a case's mean solution energy has a standard error of about 0.24 eV (34% of its typical size), and its mean barrier one of 0.23 eV (18%). In other hosts those are 0.16 eV (26%) and 0.18 eV (16%)."], "members": [{"member": "amorphous TiN", "note": "Its record has doubts on 2 of 4 places.", "PBEsol": 1.19, "RPBE": 1.55}, {"member": "amorphous Ti₄₂Si₈N₅₀", "note": "In 1 of 6 places it took a host atom's site. Its record has doubts on 2 of 6 places.", "r²SCAN": 0.48, "PBEsol": 0.1, "RPBE": 0.63}, {"member": "amorphous Ti₃₅Si₂₂N₄₃"}]}, {"quantity": "the mean barrier of the lowest single hop that was found from where it came to rest, in eV", "methods_and_checks": ["Plane-wave PAW DFT, on paths that a learned potential proposed, in cells of 100 to 120 atoms that learned potentials quenched. The other methods are single points on them, and PBEsol's and RPBE's are scaled to their own volumes. This missed its check. It rests on three loose measurements of Cu's activation energy, with a mark of 25% on average. The last probably includes the energy of solution, and our mean top over the element is 58% under it. We found no value that we could use for amorphous Ta–N, Ta–Si–N, Ti–Si–N, W–N or a carbide. In 32 scored cases in metallic glasses the same barrier was on average 53% off, and too low in all. So these single hops' barriers and rates shouldn't be taken for those of long-range diffusion. No solution energy was checked. Sites differ, so in nitrides and carbides a case's mean solution energy has a standard error of about 0.24 eV (34% of its typical size), and its mean barrier one of 0.23 eV (18%). In other hosts those are 0.16 eV (26%) and 0.18 eV (16%)."], "members": [{"member": "amorphous TiN", "note": "Its record has doubts on 2 of 4 places.", "RPBE": 1.47}, {"member": "amorphous Ti₄₂Si₈N₅₀", "note": "In 1 of 6 places it took a host atom's site. Its record has doubts on 2 of 6 places.", "r²SCAN": 1.57, "PBEsol": 1.43, "RPBE": 1.45}, {"member": "amorphous Ti₃₅Si₂₂N₄₃"}]}, {"quantity": "the mean energy at that hop's top, against the guest's element, in eV", "methods_and_checks": ["Plane-wave PAW DFT, on paths that a learned potential proposed, in cells of 100 to 120 atoms that learned potentials quenched. The other methods are single points on them, and PBEsol's and RPBE's are scaled to their own volumes. This missed its check. It rests on three loose measurements of Cu's activation energy, with a mark of 25% on average. The last probably includes the energy of solution, and our mean top over the element is 58% under it. We found no value that we could use for amorphous Ta–N, Ta–Si–N, Ti–Si–N, W–N or a carbide. In 32 scored cases in metallic glasses the same barrier was on average 53% off, and too low in all. So these single hops' barriers and rates shouldn't be taken for those of long-range diffusion. No solution energy was checked. Sites differ, so in nitrides and carbides a case's mean solution energy has a standard error of about 0.24 eV (34% of its typical size), and its mean barrier one of 0.23 eV (18%). In other hosts those are 0.16 eV (26%) and 0.18 eV (16%)."], "members": [{"member": "amorphous TiN", "note": "Its record has doubts on 2 of 4 places.", "r²SCAN": 3.14, "PBEsol": 2.83, "RPBE": 3.02}, {"member": "amorphous Ti₄₂Si₈N₅₀", "note": "In 1 of 6 places it took a host atom's site. Its record has doubts on 2 of 6 places.", "r²SCAN": 2.05, "PBEsol": 1.53, "RPBE": 2.08}, {"member": "amorphous Ti₃₅Si₂₂N₄₃"}]}]}